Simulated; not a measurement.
{"formula": "Rb2Li5B7O14", "space_group": "Ama2", "property": "second-order optical susceptibility", "method": {"name": "r²SCAN perturbation theory to third order, for the electrons at low frequency with the ions held", "program": "The DFT code, with our own scripts for the figures over directions", "known_error": "In our tests on 17 crystals with gaps over 1.5 eV in r²SCAN, a main entry was typically 15% from the one measured with infrared light and at worst 3 times it, in NaNO₂, and small entries were far rougher."}, "notes": ["The response has local fields but no excitons, and keeps r²SCAN's own gap, which is about 5.0 eV on its k-mesh, though a mesh can miss the band edges.", "d is half of χ⁽²⁾, in Voigt's notation with x, y and z along a, b and c. Symmetry, and Kleinman's at low frequency, gives the entries that aren't listed, and all change sign in the inverted crystal.", "A powder's d is Kurtz and Perry's root mean square over orientations, which ignores phase matching. The largest d is a size, without its sign.", "Miller's ratio is the powder's d over the cube of the mean linear susceptibility.", "The remaining notes are on the crystal's structure and ground state.", "The gap in r²SCAN is typically 20 to 30% too narrow, by our tests."], "structure": {"cell": {"a": 20.637, "b": 13.455, "c": 4.399}, "sites": [["Rb", "8c", 0.1551, 0.1939, 0], ["Li", "4b", 0.25, 0.3364, 0.5039], ["Li", "8c", 0.0113, 0.084, 0.9859], ["Li", "8c", 0.0629, 0.4842, 0.9825], ["B", "4b", 0.25, 0.098, 0.4981], ["B", "8c", 0.0066, 0.1996, 0.5084], ["B", "8c", 0.1262, 0.4308, 0.5104], ["B", "8c", 0.1895, 0.4363, 0.0066], ["O", "4b", 0.25, 0.1974, 0.4957], ["O", "4b", 0.25, 0.3914, 0.9079], ["O", "8c", 0.0078, 0.2181, 0.8258], ["O", "8c", 0.0186, 0.1091, 0.4115], ["O", "8c", 0.072, 0.4784, 0.4198], ["O", "8c", 0.1334, 0.4049, 0.8172], ["O", "8c", 0.1758, 0.4013, 0.321], ["O", "8c", 0.1919, 0.0457, 0.4987]], "relaxed_in": "r²SCAN", "starting_structure": "a measured one from the Crystallography Open Database"}, "values": {"powder_d_pm_per_V": 0.41, "largest_d_with_pump_and_harmonic_polarised_alike_pm_per_V": 0.58, "light_polarised_for_that_d": "along c", "d_pm_per_V": {"d33": 0.58, "d32": -0.42, "d31": -0.4}, "refractive_indices_for_light_polarised": {"along a": 1.55, "along b": 1.567, "along c": 1.573}, "miller_ratio_pm_per_V": 0.134}, "ground_state": {"method": "r²SCAN", "program": "dft", "energy_above_hull_meV_per_atom": 0, "magnetic_order": "none"}, "run_times": {"this_property": ["r²SCAN DFPT Raman tensors and χ⁽²⁾ with their ground state (56 atoms, 16 k-points, 25-point k-mesh for the density and further k-points of its own for the field's response): 2.7 min on 16 vCPUs (Intel Xeon)."]}}